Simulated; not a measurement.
{"formula": "Ba2CaO2I2", "space_group": "I4/mmm", "property": "refractive index and optical absorption", "method": {"name": "r²SCAN+rVV10 by independent particles, moved to HSE06's gap, without excitons, local fields, phonons or spin–orbit coupling", "program": "dft", "known_error": "In our tests on 54 crystals with direct gaps over 1.2 eV, it missed the refractive index measured below the gap by 3% on average, while Abbe numbers were about a quarter too high, and absorption near the edge was often only half the measured."}, "notes": ["If p, d or f levels of I form a band edge, spin–orbit coupling mixes them, which can brighten a weak or forbidden transition, though not one that parity forbids, and can shrink the spread between polarisations.", "Coordinates of k are in the reciprocal axes of the conventional cell.", "The remaining notes are on the crystal's structure and ground state.", "The gap in r²SCAN+rVV10 is typically 20 to 30% too narrow, by our tests."], "caution": "The crystal's structure or ground state is in some doubt; see the notes after the results.", "structure": {"cell": {"a": 4.561, "c": 18.028}, "sites": [["Ba", "4e", 0, 0, 0.4061], ["Ca", "2a", 0, 0, 0], ["O", "4c", 0, 0.5, 0], ["I", "4e", 0, 0, 0.1799]], "relaxed_in": "r²SCAN+rVV10", "starting_structure": "a calculated one from the Alexandria database"}, "values": {"refractive_index_at_long_wavelengths": 1.99, "electronic_permittivity": 3.95, "refractive_index_at_589_nm": 2.03, "refractive_index_at_589_nm_by_polarisation": {"across c": 2.03, "along c": 2.05}, "birefringence_at_long_wavelengths": 0.02, "birefringence_at_589_nm": 0.025, "abbe_number": 30, "onset_of_direct_absorption_at_1_per_μm_eV": 5.05, "onset_above_band_gap_eV": 0.65, "onset_of_direct_absorption_at_10_per_μm_eV": 5.74, "direct_absorption_at_589_nm_per_μm": 0, "efficiency_of_an_ideal_solar_cell_0.5_μm_thick_by_direct_absorption_percent": 0.0}, "ground_state": {"method": "r²SCAN+rVV10", "program": "dft", "energy_above_hull_meV_per_atom": 70, "magnetic_order": "none"}, "notes_on_the_results": {"notes": ["Every transition is moved up by 0.92 eV, which makes the least direct gap 4.49 eV, as in HSE06. The band gap in HSE06 is 4.40 eV, and without phonons nothing is absorbed between the two.", "The transition across r²SCAN+rVV10's least direct gap, at the zone-boundary point k = (0, 0, 1), is weak: its Kane energy 2|p|²/m is 0.07 eV, as a mean over polarisations (0.11 across c and 0.00 along c). Several states lie at each end, and the Kane energy is summed over those at one end. The first transition at that point whose mean Kane energy is 1 eV or more lies 1.20 eV higher.", "Direct absorption that is under 1 per μm, but can still matter in a thick piece, begins at the least direct gap of 4.49 eV.", "Some polarisation reaches 1 per μm at 5.03 eV, and at 5.51 eV all of them do, a spread of 0.48 eV. By axis, it is first reached at 5.51 eV across c and 5.03 eV along c.", "Up to 11 eV, the mean ε₂, smoothed by 0.1 eV, has a peak of 9.8 at 7.5 eV.", "Spin–orbit coupling, which is left out, narrows the band gap by 0.13 eV, but hardly changes the least direct one.", "The onsets share the error of HSE06's gap. In our tests on crystals other than halides to which it gave 4 to 6 eV, HSE06 missed 14 measured band gaps by 0.4 eV on average, nearly always too narrow, and 28 edges of absorption by as much, either way.", "The remaining notes are on the crystal's structure and ground state.", "The crystal's strongest bonds, judged by their lengths, formed layers before its relaxation, and now form a three-dimensional network."]}, "run_times": {"this_property": ["HSE06 single point with band energies (7 atoms, 25 k-points, bands at 4 k-points): 8 s on 16 vCPUs (Intel Xeon).", "r²SCAN+rVV10 single point with independent-particle optics (7 atoms, 100 k-points, 50-point k-mesh for the optics, 88 bands, k·p interpolation between the k-points): 52 s on 4 vCPUs (Intel Xeon).", "r²SCAN+rVV10 single point with independent-particle optics (7 atoms, 100 k-points, 1 k-point for the optics, 33 empty bands): 18 s on 4 vCPUs (Intel Xeon).", "Together these used 6.8 vCPU-minutes."]}}